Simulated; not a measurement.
{"series": "The ions of Sc(NEtMe)2X, in the gas", "what_changes": "the ligand X", "about": "These values are gathered from the members' own records, and the series may have further members that aren't given here. A pair of members is compared in the methods that have both. The methods disagree on it if two put it in opposite orders, each by more than any stated margin, and it's otherwise too close to tell if one is within that margin. Signs are counted likewise. A percentage is null where the mean size is within the margin. Agreement between methods doesn't show that they're right.", "quantities": [{"quantity": "the vertical ionisation energy, in eV", "methods_and_checks": ["Single points in PySCF, in a triple-zeta basis with diffuse functions (quadruple zeta for CCSD(T)), on ωB97X-D3(BJ) structures, with a shared spin–orbit shift and, unless the value is vertical, zero-point energy. A member may never have been made. The check that follows covers only the members that are marked as within it. On 24 measured vertical ionisation energies of transition metals' compounds (d⁰ and d¹⁰ halides and oxides, metallocenes and two carbonyls), ωB97M-V is off by a mean of 0.22 eV (2.3%), which passes the limit of 5% that was set beforehand, as do its trends."], "members": [{"member": "ScH(NEtMe)2 (X = H)", "ωB97M-V": 7.85, "PBE0-D3(BJ)": 7.46, "r²SCAN-D4": 7.24, "B2GP-PLYP-D3(BJ)": 7.85}, {"member": "Sc(NH2)(NEtMe)2 (X = NH2, amido)", "ωB97M-V": 7.6, "PBE0-D3(BJ)": 7.19, "r²SCAN-D4": 6.93, "B2GP-PLYP-D3(BJ)": 7.6}, {"member": "Sc(NEtMe)2(OH) (X = OH, hydroxo)", "ωB97M-V": 7.6, "PBE0-D3(BJ)": 7.2, "r²SCAN-D4": 6.97, "B2GP-PLYP-D3(BJ)": 7.6}], "agreement": {"margin": 0.05, "all methods": {"on_each_member's_sign": {"agree": 3, "disagree": 0}, "on_each_pair's_order": {"agree": 2, "disagree": 0, "too_close_to_tell": 1}}, "PBE0-D3(BJ) against ωB97M-V": {"on_each_member's_sign": {"agree": 3, "disagree": 0}, "on_each_pair's_order": {"agree": 2, "disagree": 0, "too_close_to_tell": 1}, "mean_difference": -0.4, "mean_absolute_difference_as_percent_of_the_mean_size": 5.2, "mean_absolute_difference_in_changes_between_members_as_percent_of_their_mean_size": 8.0}, "r²SCAN-D4 against ωB97M-V": {"on_each_member's_sign": {"agree": 3, "disagree": 0}, "on_each_pair's_order": {"agree": 2, "disagree": 0, "too_close_to_tell": 1}, "mean_difference": -0.637, "mean_absolute_difference_as_percent_of_the_mean_size": 8.3, "mean_absolute_difference_in_changes_between_members_as_percent_of_their_mean_size": 24.0}, "B2GP-PLYP-D3(BJ) against ωB97M-V": {"on_each_member's_sign": {"agree": 3, "disagree": 0}, "on_each_pair's_order": {"agree": 2, "disagree": 0, "too_close_to_tell": 1}, "mean_difference": 0.0, "mean_absolute_difference_as_percent_of_the_mean_size": 0.0, "mean_absolute_difference_in_changes_between_members_as_percent_of_their_mean_size": 0.0}}}, {"quantity": "the adiabatic ionisation energy, in eV", "methods_and_checks": ["Single points in PySCF, in a triple-zeta basis with diffuse functions (quadruple zeta for CCSD(T)), on ωB97X-D3(BJ) structures, with a shared spin–orbit shift and, unless the value is vertical, zero-point energy. A member may never have been made. Each ion has the lowest form that any start reached. Other isomers weren't searched for, and may lie lower. The check that follows covers only the members that are marked as within it. On 23 measured adiabatic ionisation energies of transition metals' compounds (small oxides, carbonyls, Cp compounds and three monofluorides), ωB97M-V is off by a mean of 0.22 eV (2.9%), which passes the limit of 5% that was set beforehand, as do its trends."], "members": [{"member": "ScH(NEtMe)2 (X = H)", "note": "ScH(NEtMe)2⁺ has 1 new Sc–C contact at a bonding distance (2.65 Å). So this value isn't comparable with an intact ion's.", "ωB97M-V": 7.13, "PBE0-D3(BJ)": 7.0, "r²SCAN-D4": 6.93, "B2GP-PLYP-D3(BJ)": 7.13}, {"member": "Sc(NH2)(NEtMe)2 (X = NH2, amido)", "note": "Sc(NH2)(NEtMe)2⁺ has 2 new Sc–C contacts at a bonding distance (2.55, 2.76 Å). So this value isn't comparable with an intact ion's.", "ωB97M-V": 6.86, "PBE0-D3(BJ)": 6.68, "r²SCAN-D4": 6.55, "B2GP-PLYP-D3(BJ)": 6.84}, {"member": "Sc(NEtMe)2(OH) (X = OH, hydroxo)", "note": "Sc(NEtMe)2(OH)⁺ has 1 new Sc–C contact at a bonding distance (2.63 Å). So this value isn't comparable with an intact ion's.", "ωB97M-V": 6.82, "PBE0-D3(BJ)": 6.67, "r²SCAN-D4": 6.55, "B2GP-PLYP-D3(BJ)": 6.81}], "agreement": {"margin": 0.05, "all methods": {"on_each_member's_sign": {"agree": 3, "disagree": 0}, "on_each_pair's_order": {"agree": 2, "disagree": 0, "too_close_to_tell": 1}}, "PBE0-D3(BJ) against ωB97M-V": {"on_each_member's_sign": {"agree": 3, "disagree": 0}, "on_each_pair's_order": {"agree": 2, "disagree": 0, "too_close_to_tell": 1}, "mean_difference": -0.153, "mean_absolute_difference_as_percent_of_the_mean_size": 2.2, "mean_absolute_difference_in_changes_between_members_as_percent_of_their_mean_size": 16.1}, "r²SCAN-D4 against ωB97M-V": {"on_each_member's_sign": {"agree": 3, "disagree": 0}, "on_each_pair's_order": {"agree": 2, "disagree": 0, "too_close_to_tell": 1}, "mean_difference": -0.26, "mean_absolute_difference_as_percent_of_the_mean_size": 3.7, "mean_absolute_difference_in_changes_between_members_as_percent_of_their_mean_size": 35.5}, "B2GP-PLYP-D3(BJ) against ωB97M-V": {"on_each_member's_sign": {"agree": 3, "disagree": 0}, "on_each_pair's_order": {"agree": 2, "disagree": 0, "too_close_to_tell": 1}, "mean_difference": -0.01, "mean_absolute_difference_as_percent_of_the_mean_size": 0.1, "mean_absolute_difference_in_changes_between_members_as_percent_of_their_mean_size": 6.5}}}, {"quantity": "the adiabatic electron affinity, in eV", "methods_and_checks": ["Single points in PySCF, in a triple-zeta basis with diffuse functions (quadruple zeta for CCSD(T)), on ωB97X-D3(BJ) structures, with a shared spin–orbit shift and, unless the value is vertical, zero-point energy. A member may never have been made. Each ion has the lowest form that any start reached. Other isomers weren't searched for, and may lie lower. The check that follows covers only the members that are marked as within it. On 36 measured adiabatic electron affinities of transition metals' compounds (mostly oxides and carbonyls, with only two halides), ωB97M-V is off by a mean of 0.20 eV (9.8%), which passes the limit of 12% that was set beforehand, as do its trends."], "members": [{"member": "ScH(NEtMe)2 (X = H)", "ωB97M-V": 0.25, "PBE0-D3(BJ)": 0.37, "r²SCAN-D4": 0.44, "B2GP-PLYP-D3(BJ)": 0.28}, {"member": "Sc(NH2)(NEtMe)2 (X = NH2, amido)", "ωB97M-V": 0.1, "PBE0-D3(BJ)": 0.25, "r²SCAN-D4": 0.32, "B2GP-PLYP-D3(BJ)": 0.17}, {"member": "Sc(NEtMe)2(OH) (X = OH, hydroxo)", "ωB97M-V": 0.16, "PBE0-D3(BJ)": 0.32, "r²SCAN-D4": 0.39, "B2GP-PLYP-D3(BJ)": 0.22}], "agreement": {"margin": 0.05, "all methods": {"on_each_member's_sign": {"agree": 3, "disagree": 0}, "on_each_pair's_order": {"agree": 1, "disagree": 0, "too_close_to_tell": 2}}, "PBE0-D3(BJ) against ωB97M-V": {"on_each_member's_sign": {"agree": 3, "disagree": 0}, "on_each_pair's_order": {"agree": 2, "disagree": 0, "too_close_to_tell": 1}, "mean_difference": 0.143, "mean_absolute_difference_as_percent_of_the_mean_size": 84.3, "mean_absolute_difference_in_changes_between_members_as_percent_of_their_mean_size": 26.7}, "r²SCAN-D4 against ωB97M-V": {"on_each_member's_sign": {"agree": 3, "disagree": 0}, "on_each_pair's_order": {"agree": 2, "disagree": 0, "too_close_to_tell": 1}, "mean_difference": 0.213, "mean_absolute_difference_as_percent_of_the_mean_size": 125.5, "mean_absolute_difference_in_changes_between_members_as_percent_of_their_mean_size": 26.7}, "B2GP-PLYP-D3(BJ) against ωB97M-V": {"on_each_member's_sign": {"agree": 3, "disagree": 0}, "on_each_pair's_order": {"agree": 2, "disagree": 0, "too_close_to_tell": 1}, "mean_difference": 0.0533, "mean_absolute_difference_as_percent_of_the_mean_size": 31.4, "mean_absolute_difference_in_changes_between_members_as_percent_of_their_mean_size": 26.7}}}, {"quantity": "the peak of the total cross section for ionisation by electrons, in Å²", "methods_and_checks": ["The binary-encounter-Bethe (BEB) model, on PySCF's Hartree–Fock orbitals with its threshold moved to DFT's ionisation energy, or on G₀W₀'s levels from ωB97X-D3(BJ). Both have core potentials beyond Ne. On 1 measured peak cross section of a transition metal's compound, BEB on Hartree–Fock's levels is off by 0.30 Å² (2.0%), but that is too few to judge."], "members": [{"member": "ScH(NEtMe)2 (X = H)", "BEB on Hartree–Fock's levels": 24.8, "BEB on G₀W₀'s levels": 28.1}, {"member": "Sc(NH2)(NEtMe)2 (X = NH2, amido)", "BEB on Hartree–Fock's levels": 27.1, "BEB on G₀W₀'s levels": 30.9}, {"member": "Sc(NEtMe)2(OH) (X = OH, hydroxo)", "BEB on Hartree–Fock's levels": 26.2, "BEB on G₀W₀'s levels": 29.9}], "agreement": {"BEB on G₀W₀'s levels against BEB on Hartree–Fock's levels": {"on_each_member's_sign": {"agree": 3, "disagree": 0}, "on_each_pair's_order": {"agree": 3, "disagree": 0}, "mean_difference": 3.6, "mean_absolute_difference_as_percent_of_the_mean_size": 13.8, "mean_absolute_difference_in_changes_between_members_as_percent_of_their_mean_size": 21.7}}}, {"quantity": "the mean static electronic polarisability, in Å³", "methods_and_checks": ["ωB97M-V without its VV10 term, in PySCF, with all electrons in x2c-TZVPPall and diffuse functions. The polarisability is the electronic part alone, from the dipole in small static fields. The check that follows covers only the members that are marked as within it. On 16 measured polarisabilities (of hydrides, halides, three metallocenes and OsO4), ωB97M-V is off by a mean of 0.31 Å³ (3.6%), which passes the limit of 6% that was set beforehand, as do its trends."], "members": [{"member": "ScH(NEtMe)2 (X = H)", "ωB97M-V": 20.4}, {"member": "Sc(NH2)(NEtMe)2 (X = NH2, amido)", "ωB97M-V": 21.3}, {"member": "Sc(NEtMe)2(OH) (X = OH, hydroxo)", "ωB97M-V": 20.3}]}]}